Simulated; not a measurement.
{"series": "the step X–H + HCl → X–Cl + H₂ (X is the site's own atom), at the dangling bonds in a stack of GeO₂ on Ge(001)", "what_changes": "the site", "about": "These values are gathered from the members' own records, and the series may have further members that aren't given here. A pair of members is compared in the methods that have both. The methods disagree on it if two put it in opposite orders, each by more than any stated margin, and it's otherwise too close to tell if one is within that margin. Signs are counted likewise. A percentage is null where the mean size is within the margin. Agreement between methods doesn't show that they're right.", "quantities": [{"quantity": "the barrier from the start, in eV", "methods_and_checks": ["Plane-wave PAW DFT, with waves that fade out about a cutoff of 510 eV and end at 561, the one k-point (¼, ¼, ¼) and 0.01 eV of Gaussian smearing. A learned potential proposed each route, and r²SCAN and HSE06 each relaxed its ends and its elastic band, unless a member's note says otherwise. The other hybrids are single points on HSE06's path, and the other functionals on r²SCAN's. Each member has its own lowest route, so the partner atoms can differ, as well as what the series changes. A route has a start and an end. Each is this route's own local minimum, with the reactants or the products side by side, and their lowest form can lie well under it. A site alone was relaxed once from the clean stack's structure, with no search for lower forms. Against 10 measured activation energies of H₂'s reaction with dangling bonds and of the H's loss, with zero-point terms, HSE06 was 0.35 eV off on average (16% of their size). That missed our marks, but beat predicting no change between like cases. The others' mean misses were: HISS 0.36 eV (17%), r²SCAN 0.39 eV (18%). At the Si and Ge of a channel, its barriers counted from H₂ in the gas were on average 0.33 eV too low (21%), and its energies to free an H atom 0.48 eV too high (18%). Some of the measured barriers count from H₂ dissolved in the oxide, which could move that first error by 0.1 eV (6%) either way. Those are all in Si, SiGe, SiC or SiO₂, and no other material's, passivant's or step's energy was checked."], "members": [{"member": "a dangling bond on Ge, backed by three Ge, at H98, 0.9 Å into the Ge from interface 1, Ge(001) under GeO₂", "HSE06": 1.72, "HISS": 1.89, "r²SCAN": 1.67, "r²SCAN+rVV10": 1.67, "RPBE": 1.57}, {"member": "a dangling bond on Ge, backed by three O, at H104, 3.7 Å into the amorphous GeO₂ from interface 2, Ge(001) under GeO₂", "note": "In r²SCAN the program warned that an end may lie above its minimum, which would make the barrier from it too low. In r²SCAN another route's start, with the reactants placed otherwise, lies 0.06 eV under this one's, so the barrier from there is that much higher.", "HSE06": 2.51, "HISS": 2.69, "r²SCAN": 2.37, "r²SCAN+rVV10": 2.34, "RPBE": 2.43}], "agreement": {"margin": 0.05, "all methods": {"on_each_member's_sign": {"agree": 2, "disagree": 0}, "on_each_pair's_order": {"agree": 1, "disagree": 0}}, "HISS against HSE06": {"on_each_member's_sign": {"agree": 2, "disagree": 0}, "on_each_pair's_order": {"agree": 1, "disagree": 0}, "mean_difference": 0.175, "mean_absolute_difference_as_percent_of_the_mean_size": 8.3, "mean_absolute_difference_in_changes_between_members_as_percent_of_their_mean_size": 1.3}, "r²SCAN against HSE06": {"on_each_member's_sign": {"agree": 2, "disagree": 0}, "on_each_pair's_order": {"agree": 1, "disagree": 0}, "mean_difference": -0.095, "mean_absolute_difference_as_percent_of_the_mean_size": 4.5, "mean_absolute_difference_in_changes_between_members_as_percent_of_their_mean_size": 11.4}, "r²SCAN+rVV10 against HSE06": {"on_each_member's_sign": {"agree": 2, "disagree": 0}, "on_each_pair's_order": {"agree": 1, "disagree": 0}, "mean_difference": -0.11, "mean_absolute_difference_as_percent_of_the_mean_size": 5.2, "mean_absolute_difference_in_changes_between_members_as_percent_of_their_mean_size": 15.2}, "RPBE against HSE06": {"on_each_member's_sign": {"agree": 2, "disagree": 0}, "on_each_pair's_order": {"agree": 1, "disagree": 0}, "mean_difference": -0.115, "mean_absolute_difference_as_percent_of_the_mean_size": 5.4, "mean_absolute_difference_in_changes_between_members_as_percent_of_their_mean_size": 8.9}}}, {"quantity": "the reverse barrier, in eV", "methods_and_checks": ["Plane-wave PAW DFT, with waves that fade out about a cutoff of 510 eV and end at 561, the one k-point (¼, ¼, ¼) and 0.01 eV of Gaussian smearing. A learned potential proposed each route, and r²SCAN and HSE06 each relaxed its ends and its elastic band, unless a member's note says otherwise. The other hybrids are single points on HSE06's path, and the other functionals on r²SCAN's. Each member has its own lowest route, so the partner atoms can differ, as well as what the series changes. A route has a start and an end. Each is this route's own local minimum, with the reactants or the products side by side, and their lowest form can lie well under it. A site alone was relaxed once from the clean stack's structure, with no search for lower forms. Against 10 measured activation energies of H₂'s reaction with dangling bonds and of the H's loss, with zero-point terms, HSE06 was 0.35 eV off on average (16% of their size). That missed our marks, but beat predicting no change between like cases. The others' mean misses were: HISS 0.36 eV (17%), r²SCAN 0.39 eV (18%). At the Si and Ge of a channel, its barriers counted from H₂ in the gas were on average 0.33 eV too low (21%), and its energies to free an H atom 0.48 eV too high (18%). Some of the measured barriers count from H₂ dissolved in the oxide, which could move that first error by 0.1 eV (6%) either way. Those are all in Si, SiGe, SiC or SiO₂, and no other material's, passivant's or step's energy was checked."], "members": [{"member": "a dangling bond on Ge, backed by three Ge, at H98, 0.9 Å into the Ge from interface 1, Ge(001) under GeO₂", "HSE06": 1.15, "HISS": 1.28, "r²SCAN": 1.07, "r²SCAN+rVV10": 1.06, "RPBE": 1.0}, {"member": "a dangling bond on Ge, backed by three O, at H104, 3.7 Å into the amorphous GeO₂ from interface 2, Ge(001) under GeO₂", "note": "In r²SCAN the program warned that an end may lie above its minimum, which would make the barrier from it too low. In r²SCAN another route's start, with the reactants placed otherwise, lies 0.06 eV under this one's, so the barrier from there is that much higher.", "HSE06": 2.05, "HISS": 2.31, "r²SCAN": 2.01, "r²SCAN+rVV10": 2.01, "RPBE": 1.66}], "agreement": {"margin": 0.05, "all methods": {"on_each_member's_sign": {"agree": 2, "disagree": 0}, "on_each_pair's_order": {"agree": 1, "disagree": 0}}, "HISS against HSE06": {"on_each_member's_sign": {"agree": 2, "disagree": 0}, "on_each_pair's_order": {"agree": 1, "disagree": 0}, "mean_difference": 0.195, "mean_absolute_difference_as_percent_of_the_mean_size": 12.2, "mean_absolute_difference_in_changes_between_members_as_percent_of_their_mean_size": 14.4}, "r²SCAN against HSE06": {"on_each_member's_sign": {"agree": 2, "disagree": 0}, "on_each_pair's_order": {"agree": 1, "disagree": 0}, "mean_difference": -0.06, "mean_absolute_difference_as_percent_of_the_mean_size": 3.7, "mean_absolute_difference_in_changes_between_members_as_percent_of_their_mean_size": 4.4}, "r²SCAN+rVV10 against HSE06": {"on_each_member's_sign": {"agree": 2, "disagree": 0}, "on_each_pair's_order": {"agree": 1, "disagree": 0}, "mean_difference": -0.065, "mean_absolute_difference_as_percent_of_the_mean_size": 4.1, "mean_absolute_difference_in_changes_between_members_as_percent_of_their_mean_size": 5.6}, "RPBE against HSE06": {"on_each_member's_sign": {"agree": 2, "disagree": 0}, "on_each_pair's_order": {"agree": 1, "disagree": 0}, "mean_difference": -0.27, "mean_absolute_difference_as_percent_of_the_mean_size": 16.9, "mean_absolute_difference_in_changes_between_members_as_percent_of_their_mean_size": 26.7}}}, {"quantity": "the reaction energy, in eV", "methods_and_checks": ["Plane-wave PAW DFT, with waves that fade out about a cutoff of 510 eV and end at 561, the one k-point (¼, ¼, ¼) and 0.01 eV of Gaussian smearing. A learned potential proposed each route, and r²SCAN and HSE06 each relaxed its ends and its elastic band, unless a member's note says otherwise. The other hybrids are single points on HSE06's path, and the other functionals on r²SCAN's. Each member has its own lowest route, so the partner atoms can differ, as well as what the series changes. A route has a start and an end. Each is this route's own local minimum, with the reactants or the products side by side, and their lowest form can lie well under it. A site alone was relaxed once from the clean stack's structure, with no search for lower forms. Against 10 measured activation energies of H₂'s reaction with dangling bonds and of the H's loss, with zero-point terms, HSE06 was 0.35 eV off on average (16% of their size). That missed our marks, but beat predicting no change between like cases. The others' mean misses were: HISS 0.36 eV (17%), r²SCAN 0.39 eV (18%). At the Si and Ge of a channel, its barriers counted from H₂ in the gas were on average 0.33 eV too low (21%), and its energies to free an H atom 0.48 eV too high (18%). Some of the measured barriers count from H₂ dissolved in the oxide, which could move that first error by 0.1 eV (6%) either way. Those are all in Si, SiGe, SiC or SiO₂, and no other material's, passivant's or step's energy was checked."], "members": [{"member": "a dangling bond on Ge, backed by three Ge, at H98, 0.9 Å into the Ge from interface 1, Ge(001) under GeO₂", "HSE06": 0.57, "HISS": 0.61, "r²SCAN": 0.6, "r²SCAN+rVV10": 0.61, "RPBE": 0.57}, {"member": "a dangling bond on Ge, backed by three O, at H104, 3.7 Å into the amorphous GeO₂ from interface 2, Ge(001) under GeO₂", "note": "In r²SCAN the program warned that an end may lie above its minimum, which would make the barrier from it too low. In r²SCAN another route's start, with the reactants placed otherwise, lies 0.06 eV under this one's, so the barrier from there is that much higher.", "HSE06": 0.46, "HISS": 0.38, "r²SCAN": 0.37, "r²SCAN+rVV10": 0.33, "RPBE": 0.77}], "agreement": {"margin": 0.05, "all methods": {"on_each_member's_sign": {"agree": 2, "disagree": 0}, "on_each_pair's_order": {"agree": 0, "disagree": 1}}, "HISS against HSE06": {"on_each_member's_sign": {"agree": 2, "disagree": 0}, "on_each_pair's_order": {"agree": 1, "disagree": 0}, "mean_difference": -0.02, "mean_absolute_difference_as_percent_of_the_mean_size": 11.7, "mean_absolute_difference_in_changes_between_members_as_percent_of_their_mean_size": 109.1}, "r²SCAN against HSE06": {"on_each_member's_sign": {"agree": 2, "disagree": 0}, "on_each_pair's_order": {"agree": 1, "disagree": 0}, "mean_difference": -0.03, "mean_absolute_difference_as_percent_of_the_mean_size": 11.7, "mean_absolute_difference_in_changes_between_members_as_percent_of_their_mean_size": 109.1}, "r²SCAN+rVV10 against HSE06": {"on_each_member's_sign": {"agree": 2, "disagree": 0}, "on_each_pair's_order": {"agree": 1, "disagree": 0}, "mean_difference": -0.045, "mean_absolute_difference_as_percent_of_the_mean_size": 16.5, "mean_absolute_difference_in_changes_between_members_as_percent_of_their_mean_size": 154.5}, "RPBE against HSE06": {"on_each_member's_sign": {"agree": 2, "disagree": 0}, "on_each_pair's_order": {"agree": 0, "disagree": 1}, "mean_difference": 0.155, "mean_absolute_difference_as_percent_of_the_mean_size": 30.1, "mean_absolute_difference_in_changes_between_members_as_percent_of_their_mean_size": 281.8}}}, {"quantity": "the top's height over the separated reactants, with the site neutral, any molecule in the gas and any carrier at the band edge of Ge, in eV", "methods_and_checks": ["Plane-wave PAW DFT, with waves that fade out about a cutoff of 510 eV and end at 561, the one k-point (¼, ¼, ¼) and 0.01 eV of Gaussian smearing. A learned potential proposed each route, and r²SCAN and HSE06 each relaxed its ends and its elastic band, unless a member's note says otherwise. The other hybrids are single points on HSE06's path, and the other functionals on r²SCAN's. Each member has its own lowest route, so the partner atoms can differ, as well as what the series changes. A route has a start and an end. Each is this route's own local minimum, with the reactants or the products side by side, and their lowest form can lie well under it. A site alone was relaxed once from the clean stack's structure, with no search for lower forms. Against 10 measured activation energies of H₂'s reaction with dangling bonds and of the H's loss, with zero-point terms, HSE06 was 0.35 eV off on average (16% of their size). That missed our marks, but beat predicting no change between like cases. The others' mean misses were: HISS 0.36 eV (17%), r²SCAN 0.39 eV (18%). At the Si and Ge of a channel, its barriers counted from H₂ in the gas were on average 0.33 eV too low (21%), and its energies to free an H atom 0.48 eV too high (18%). Some of the measured barriers count from H₂ dissolved in the oxide, which could move that first error by 0.1 eV (6%) either way. Those are all in Si, SiGe, SiC or SiO₂, and no other material's, passivant's or step's energy was checked."], "members": [{"member": "a dangling bond on Ge, backed by three Ge, at H98, 0.9 Å into the Ge from interface 1, Ge(001) under GeO₂", "HSE06": 2.22, "HISS": 2.29, "r²SCAN": 1.88, "r²SCAN+rVV10": 1.57, "RPBE": 2.63}, {"member": "a dangling bond on Ge, backed by three O, at H104, 3.7 Å into the amorphous GeO₂ from interface 2, Ge(001) under GeO₂", "note": "In r²SCAN the program warned that an end may lie above its minimum, which would make the barrier from it too low. In r²SCAN another route's start, with the reactants placed otherwise, lies 0.06 eV under this one's, so the barrier from there is that much higher.", "HSE06": 2.56, "HISS": 2.68, "r²SCAN": 2.22, "r²SCAN+rVV10": 1.92, "RPBE": 2.86}], "agreement": {"margin": 0.05, "all methods": {"on_each_member's_sign": {"agree": 2, "disagree": 0}, "on_each_pair's_order": {"agree": 1, "disagree": 0}}, "HISS against HSE06": {"on_each_member's_sign": {"agree": 2, "disagree": 0}, "on_each_pair's_order": {"agree": 1, "disagree": 0}, "mean_difference": 0.095, "mean_absolute_difference_as_percent_of_the_mean_size": 4.0, "mean_absolute_difference_in_changes_between_members_as_percent_of_their_mean_size": 14.7}, "r²SCAN against HSE06": {"on_each_member's_sign": {"agree": 2, "disagree": 0}, "on_each_pair's_order": {"agree": 1, "disagree": 0}, "mean_difference": -0.34, "mean_absolute_difference_as_percent_of_the_mean_size": 14.2, "mean_absolute_difference_in_changes_between_members_as_percent_of_their_mean_size": 0.0}, "r²SCAN+rVV10 against HSE06": {"on_each_member's_sign": {"agree": 2, "disagree": 0}, "on_each_pair's_order": {"agree": 1, "disagree": 0}, "mean_difference": -0.645, "mean_absolute_difference_as_percent_of_the_mean_size": 27.0, "mean_absolute_difference_in_changes_between_members_as_percent_of_their_mean_size": 2.9}, "RPBE against HSE06": {"on_each_member's_sign": {"agree": 2, "disagree": 0}, "on_each_pair's_order": {"agree": 1, "disagree": 0}, "mean_difference": 0.355, "mean_absolute_difference_as_percent_of_the_mean_size": 14.9, "mean_absolute_difference_in_changes_between_members_as_percent_of_their_mean_size": 32.4}}}, {"quantity": "the reaction energy between the separated reactants and products, in eV", "methods_and_checks": ["Plane-wave PAW DFT, with waves that fade out about a cutoff of 510 eV and end at 561, the one k-point (¼, ¼, ¼) and 0.01 eV of Gaussian smearing. A learned potential proposed each route, and r²SCAN and HSE06 each relaxed its ends and its elastic band, unless a member's note says otherwise. The other hybrids are single points on HSE06's path, and the other functionals on r²SCAN's. Each member has its own lowest route, so the partner atoms can differ, as well as what the series changes. A route has a start and an end. Each is this route's own local minimum, with the reactants or the products side by side, and their lowest form can lie well under it. A site alone was relaxed once from the clean stack's structure, with no search for lower forms. Against 10 measured activation energies of H₂'s reaction with dangling bonds and of the H's loss, with zero-point terms, HSE06 was 0.35 eV off on average (16% of their size). That missed our marks, but beat predicting no change between like cases. The others' mean misses were: HISS 0.36 eV (17%), r²SCAN 0.39 eV (18%). At the Si and Ge of a channel, its barriers counted from H₂ in the gas were on average 0.33 eV too low (21%), and its energies to free an H atom 0.48 eV too high (18%). Some of the measured barriers count from H₂ dissolved in the oxide, which could move that first error by 0.1 eV (6%) either way. Those are all in Si, SiGe, SiC or SiO₂, and no other material's, passivant's or step's energy was checked."], "members": [{"member": "a dangling bond on Ge, backed by three Ge, at H98, 0.9 Å into the Ge from interface 1, Ge(001) under GeO₂", "HSE06": 0.31, "HISS": 0.28, "r²SCAN": 0.08, "r²SCAN+rVV10": -0.14, "RPBE": 0.57}, {"member": "a dangling bond on Ge, backed by three O, at H104, 3.7 Å into the amorphous GeO₂ from interface 2, Ge(001) under GeO₂", "note": "In r²SCAN the program warned that an end may lie above its minimum, which would make the barrier from it too low. In r²SCAN another route's start, with the reactants placed otherwise, lies 0.06 eV under this one's, so the barrier from there is that much higher.", "HSE06": 0.21, "HISS": 0.11, "r²SCAN": -0.02, "r²SCAN+rVV10": -0.22, "RPBE": 0.62}], "agreement": {"margin": 0.05, "all methods": {"on_each_member's_sign": {"agree": 0, "disagree": 2}, "on_each_pair's_order": {"agree": 0, "disagree": 0, "too_close_to_tell": 1}}, "HISS against HSE06": {"on_each_member's_sign": {"agree": 2, "disagree": 0}, "on_each_pair's_order": {"agree": 1, "disagree": 0}, "mean_difference": -0.065, "mean_absolute_difference_as_percent_of_the_mean_size": 25.0, "mean_absolute_difference_in_changes_between_members_as_percent_of_their_mean_size": 70.0}, "r²SCAN against HSE06": {"on_each_member's_sign": {"agree": 1, "disagree": 0, "too_close_to_tell": 1}, "on_each_pair's_order": {"agree": 1, "disagree": 0}, "mean_difference": -0.23, "mean_absolute_difference_as_percent_of_the_mean_size": 88.5, "mean_absolute_difference_in_changes_between_members_as_percent_of_their_mean_size": 0.0}, "r²SCAN+rVV10 against HSE06": {"on_each_member's_sign": {"agree": 0, "disagree": 2}, "on_each_pair's_order": {"agree": 1, "disagree": 0}, "mean_difference": -0.44, "mean_absolute_difference_as_percent_of_the_mean_size": 169.2, "mean_absolute_difference_in_changes_between_members_as_percent_of_their_mean_size": 20.0}, "RPBE against HSE06": {"on_each_member's_sign": {"agree": 2, "disagree": 0}, "on_each_pair's_order": {"agree": 0, "disagree": 0, "too_close_to_tell": 1}, "mean_difference": 0.335, "mean_absolute_difference_as_percent_of_the_mean_size": 128.8, "mean_absolute_difference_in_changes_between_members_as_percent_of_their_mean_size": 150.0}}}]}